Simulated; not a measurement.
{"formula": "KNiIO6", "space_group": "P312", "property": "refractive index and optical absorption", "method": {"name": "r²SCAN by independent particles, moved to HSE06's gap, without excitons, local fields, phonons or spin–orbit coupling", "program": "dft"}, "notes": ["If p, d or f levels of I form a band edge, spin–orbit coupling mixes them, which can brighten a weak or forbidden transition, though not one that parity forbids.", "The onsets share the error of HSE06's gap. In our tests on eight compounds of Cr, Fe, Co or Ni without moments, HSE06's gap was always wider than the measured one, by 0.5 to 2.3 eV, about as much as it lay above plain r²SCAN's.", "Coordinates of k are in the reciprocal axes of the conventional cell.", "The remaining notes are on the crystal's structure and ground state.", "The gap in r²SCAN is typically 20 to 30% too narrow, by our tests."], "caution": "Some of these results are doubtful; see the notes after them.", "values": {"refractive_index_at_long_wavelengths": 2.06, "electronic_permittivity": 4.24, "refractive_index_at_589_nm": 2.18, "refractive_index_at_589_nm_by_polarisation": {"across c": 2.3, "along c": 1.93}, "birefringence_at_long_wavelengths": 0.279, "birefringence_at_589_nm": 0.364, "abbe_number": 10, "onset_of_direct_absorption_at_1_per_μm_eV": 3.31, "onset_above_band_gap_eV": 0.03, "onset_of_direct_absorption_at_10_per_μm_eV": 3.5, "direct_absorption_at_589_nm_per_μm": 0, "efficiency_of_an_ideal_solar_cell_0.5_μm_thick_by_direct_absorption_percent": 2.2}, "structure": {"cell": {"a": 4.954, "c": 6.076}, "sites": [["K", "1a", 0, 0, 0], ["Ni", "1d", "1/3", "2/3", 0.5], ["I", "1f", "2/3", "1/3", 0.5], ["O", "6l", 0.0028, 0.3769, 0.6733]], "relaxed_in": "r²SCAN", "starting_structure": "a calculated one from the Materials Project"}, "ground_state": {"method": "r²SCAN", "program": "dft", "energy_above_hull_meV_per_atom": 0, "magnetic_order": "none"}, "notes_on_the_results": {"notes": ["The shift to HSE06's gap, of 1.52 eV, is probably set by d or f levels. It would then be false for the other transitions, and this spectrum far from the real one.", "Every transition is moved up by 1.52 eV, which makes the least direct gap 3.29 eV, as in HSE06. That is also its band gap, to within 0.02 eV.", "The transition across r²SCAN's least direct gap, at a point near k = (0.67, −0.33, 0.1), is weak: its Kane energy 2|p|²/m is 0.03 eV, as a mean over polarisations (0.00 across c and 0.09 along c). The first transition at that point whose mean Kane energy is 1 eV or more lies 2.75 eV higher.", "The polarisations' onsets lie close together: their spread, from where one reaches 1 per μm to where all do, is 0.06 eV.", "Up to 10 eV, the mean ε₂, smoothed, has 6 peaks, of which the lowest in energy and the most prominent are 6.4 at 3.8 eV, 5.5 at 4.5 eV, 3.8 at 5.5 eV and 4.6 at 6.8 eV.", "If this gap lies between the filled and the empty d levels of Ni, HSE06 may overstate it, since in pyrite it sets such levels over 1 eV farther apart than GW does (Zhang and Jiang, 2021, Front. Chem. 9, 747972). The onsets would then be too high, and the index too low."], "on_the_method": {"known_error": "In our test on pyrite, in which so large a shift was set by d levels, this method put the edge of absorption over 1 eV too high."}}, "run_times": {"this_property": ["HSE06 single point with band energies (9 atoms, 81 k-points, bands at 5 k-points): 34 s on 16 vCPUs (AMD EPYC).", "r²SCAN single point with independent-particle optics, 2 runs (9 atoms, 150 k-points): 13 s (1 k-point for the optics, 19 empty bands) and 9.2 min (34 empty bands) on 4 vCPUs (AMD EPYC).", "Together these used 47 vCPU-minutes."]}}